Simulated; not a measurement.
{"formula": "AgSnGeO5", "space_group": "C2/c", "property": "band gap and magnetic moments under pressure", "method": {"name": "r²SCAN, from cells of slightly less and more volume with the shape and atoms relaxed, at 0 K", "program": "dft", "known_error": "In our tests of r²SCAN on nine mostly stiff crystals without moments, the gap's dE/d ln V was on average 1.0 eV from the measured one and its dE/dP 7 meV per GPa, though a soft crystal's error per GPa can be many times that, and those tests say nothing of a magnet's slopes."}, "notes": ["The slopes leave out spin–orbit coupling, which can change them.", "The remaining notes are on the crystal's structure and ground state.", "r²SCAN can choose the wrong magnetic order, or give one to a crystal that really has none."], "caution": "Some of these results are doubtful; see the notes after them.", "structure": {"cell": {"a": 6.484, "b": 9.037, "c": 7.499, "beta": 113.47}, "sites": [["Ag", "4e", 0, 0.3231, 0.25], ["Sn", "4a", 0, 0, 0], ["Ge", "4e", 0, 0.6863, 0.25], ["O", "4e", 0, 0.0886, 0.25], ["O", "8f", 0.1372, 0.1957, 0.6425], ["O", "8f", 0.1783, 0.4298, 0.9305]], "relaxed_in": "r²SCAN", "starting_structure": "a calculated one from the Alexandria database"}, "values": {"gap_slope_with_pressure_meV_per_GPa": 7.2, "gap_slope_with_log_volume_eV": -0.84, "least_direct_gap_slope_with_log_volume_eV": -0.3, "log_moment_slope_with_log_volume": 0.03, "hydrostatic_bulk_modulus_GPa": 117}, "ground_state": {"method": "r²SCAN", "program": "dft", "energy_above_hull_meV_per_atom": 62, "band_gap_eV": 0.86, "band_gap_with_spin_orbit_eV": 0.85, "magnetic_order": "antiferromagnetic"}, "notes_on_the_results": {"notes": ["With 2% less and more volume (steps of 0.02 in ln V), and the shape and atoms relaxed, in the same magnetic order, the pressure changes by +2.46 and −2.24 GPa, which is a bulk modulus of 117 GPa. Each 1% of volume changes a by 0.42%, b by 0.20% and c by 0.52%, and the angles too.", "The r²SCAN gap changes by +17 meV when squeezed and by −16 meV when stretched, so dE/d ln V is −0.84 eV and dE/dP is 7.2 meV per GPa.", "The least direct gap changes by +3 meV when squeezed and by −9 meV when stretched, so its dE/d ln V is −0.30 eV and its dE/dP is 2.5 meV per GPa. The two sides differ, so that slope is rough.", "The integral of the spin density's size, which is 0.13 μB per atom, changes by −0.08% when squeezed and by +0.05% when stretched, so d ln m/d ln V is 0.03.", "A small strain leads to a lower energy, so the structure may be unstable, and these results are for it with its symmetry kept.", "A slope of under 1 eV in the volume is within the method's error, so even its sign is unsure.", "The remaining notes are on the crystal's structure and ground state.", "Without a U, the gap in r²SCAN of a compound with moments on an open d shell can be several times too narrow."]}, "run_times": {"this_property": ["r²SCAN relaxation in a fixed cell, 7 runs (32 atoms, 100 k-points, spin-polarised): from 19 s (2 steps) to 85 s (5 steps) on 16 vCPUs, summing to 5.4 min.", "r²SCAN single point with band energies, 3 runs (32 atoms, 100 k-points, bands at 35 k-points, spin-polarised): 17 to 62 s each on 16 vCPUs, summing to 2.1 min.", "Together these used 2.0 vCPU-hours."]}}